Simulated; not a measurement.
{"formula": "SrAuSi3", "space_group": "I4mm", "property": "relaxed structure and ground state", "method": {"name": "B3LYP", "program": "dft", "in_general": "The crystal is relaxed with density functional theory in a plane-wave PAW code, using B3LYP, a hybrid functional that was fitted to molecules, with a fifth of exact exchange, with spin. DFT starts from a learned potential's guess (PET-MAD or PET-OMat) where that lies near the starting structure, and from the starting structure too where the guess goes far. A few collinear magnetic orders are tried wherever a moment survives, and the relaxation keeps the starting symmetry unless such an order lowers it. All this is at 0 K, for perfectly ordered crystals, without zero-point energy, spin–orbit coupling, a Hubbard U or long-range dispersion forces. Here r²SCAN relaxes each crystal first and searches its magnetic orders. B3LYP then relaxes it again on a coarser k-mesh, and its energy is corrected to the usual mesh by the change that r²SCAN shows between the two. In HSE06, where we tested it, that leaves an error of about 2 meV per atom in an insulator, and up to 20 in a metal. Where both functionals give a crystal no moments and a gap of over 0.15 eV, and r²SCAN shows that the coarser mesh displaces its structure, that is corrected in the same way."}, "notes": ["B3LYP began from r²SCAN's result, and ran on a coarser k-mesh. Its energy is corrected to the usual mesh by the change that r²SCAN shows between the two, which in a metal leaves it uncertain by 5 to 20 meV per atom."], "structure": {"cell": {"a": 4.471, "c": 10.216}, "sites": [["Sr", "2a", 0, 0, 0], ["Au", "2a", 0, 0, 0.3661], ["Si", "2a", 0, 0, 0.62], ["Si", "4b", 0, 0.5, 0.2428]], "relaxed_in": "B3LYP", "starting_structure": "a calculated one from the Materials Project", "before_relaxation": {"space_group": "I4mm", "cell": {"a": 4.428, "c": 9.91}, "sites": [["Sr", "2a", 0, 0, 0], ["Au", "2a", 0, 0, 0.3658], ["Si", "2a", 0, 0, 0.6205], ["Si", "4b", 0, 0.5, 0.2432]]}}, "values": {"volume_Å3_per_atom": 20.42, "density_g_per_cm3": 6.0, "formation_energy_eV_per_atom": -0.218, "band_gap_eV": 0.0, "magnetic_order": "none"}, "notes_on_the_results": {"notes": ["Relaxed SrAuSi₃: space group I4mm, 5 atoms in the primitive cell, 20.42 Å³ per atom, 6.00 g/cm³", "Neighbours: Sr has 12 Si (4 at 3.34, 4 at 3.39 and 4 at 3.45 Å) and 4 Au at 3.44 Å [1 more Si at 3.88 Å]. Au has 5 Si (4 at 2.57 and 1 at 2.59 Å) and 4 Sr at 3.44 Å. Si1 has 4 Si at 2.56 Å, 1 Au at 2.59 Å and 4 Sr at 3.39 Å [1 more Sr at 3.88 Å]. Si2 has 2 Si at 2.56 Å, 2 Au at 2.57 Å and 4 Sr (2 at 3.34 and 2 at 3.45 Å) [4 more Si at 3.16 Å].", "Formation energy: −0.218 eV per atom, from fcc Sr (space group Fm-3m), fcc Au (space group Fm-3m) and Si (space group Fd-3m).", "Magnetism: no moments.", "r²SCAN had relaxed the crystal to 19.41 Å³ per atom.", "Band gap (B3LYP): none, so it is a metal."]}, "run_times": {"this_calculation": ["r²SCAN single point, 6 runs (5 atoms): from 5 s (147 k-points) to 9 s (864 k-points) on 4 vCPUs (AMD EPYC), summing to 46 s.", "r²SCAN relaxation (5 atoms, 400 k-points, 4 steps): 11 s on 4 vCPUs (AMD EPYC).", "B3LYP relaxation (5 atoms, 147 k-points, 5 steps): 11 min on 16 vCPUs (AMD EPYC).", "Together these used 3.1 vCPU-hours."]}}